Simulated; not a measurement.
{"formula": "Pt2Cu5Au2", "space_group": "C2/m", "property": "optical response and colour of a metal", "method": {"name": "r²SCAN", "program": "dft", "known_error": "In our tests on 21 metals, its reflectance near 633 nm missed the measured one by 4 percentage points in the median, but by 19 to 28 in copper, TiN and AuAl₂, and in an earlier test by 38 in VN."}, "notes": ["The spectrum is that of independent particles, without local fields or spin–orbit coupling. The free electrons' damping isn't calculated, but taken as 0.1 eV. The transitions between bands are smeared by 0.1 eV, and their lifetimes, which would smooth peaks and dips, are left out.", "A reflectance is a flat surface's at normal incidence, and the colour is that of its mirror reflection in daylight. They and ε are means over polarisations. The film is free-standing and has that mean ε, and the sunlight is AM1.5G. The sphere is far smaller than the wavelength, and a value for a range is a mean over photon energy.", "r²SCAN puts the filled d bands of Cu and Au too high, so any transitions from them begin too low, in a true metal by some tenths of an eV.", "The lowest plasmon is taken as the first energy at which ε₁ rises through zero with an ε₂ under 2, or under 5 if that zero is sharp."], "structure": {"cell": {"a": 11.304, "b": 3.858, "c": 5.969, "beta": 108.45}, "sites": [["Pt", "4i", 0.4393, 0, 0.6809], ["Cu", "2a", 0, 0, 0], ["Cu", "4i", 0.2179, 0, 0.3199], ["Cu", "4i", 0.3361, 0, 0.0048], ["Au", "4i", 0.1227, 0, 0.6795]], "relaxed_in": "r²SCAN", "starting_structure": "a calculated one from the Alexandria database"}, "values": {"unscreened_plasma_energy_of_free_electrons_eV": 5.87, "least_unscreened_plasma_energy_over_polarisations_eV": 5.48, "polarisation_of_plasmon_and_onset": "in the direction in which the crystal conducts best", "lowest_plasmon_eV": null, "interband_onset_eV": null, "reflectance_percent": {"450 nm": 55, "550 nm": 61, "633 nm": 65, "650 nm": 65}, "permittivity_at_633_nm": {"ε1": -9.7, "ε2": 16}, "interband_ε2": {"0.5 eV": 79, "0.75 eV": 44, "1 eV": 28, "1.25 eV": 24, "1.5 eV": 21, "2 eV": 16, "3 eV": 9.9, "5 eV": 6.0}, "plasmonic_quality_−ε1/ε2_at_633_nm": 0.59, "colour_CIELAB": {"L*": 82, "a*": 1, "b*": 6, "C*": 6}, "sunlight_absorbed_by_an_opaque_piece_percent": 31, "daylight_through_a_10_nm_film_percent": 28, "width_of_hyperbolic_range_eV": 0.0, "absorption_of_a_small_sphere_in_water_um2_per_um3": {"400 to 700 nm": 20, "700 to 1350 nm": 4.4}, "mean_interband_ε2_from_800_to_2500_nm": 35}, "ground_state": {"method": "r²SCAN", "program": "dft", "energy_above_hull_meV_per_atom": 38, "magnetic_order": "none"}, "notes_on_the_results": {"notes": ["The free electrons' plasma energy is 5.87 eV (6.3 at 34° from a, 5.8 along b and 5.5 at 15° from c). The plasmon is given for light polarised in the direction in which the crystal conducts best. That polarisation's ε₁ first rises through zero at 7.98 eV, but with an ε₂ of 3.4 that is too damped to count as a plasmon. With such a loss a zero counts only if its width is under a fifth of its energy, and this one's width is more than that energy. That polarisation has no plasmon up to 24 eV.", "For light polarised in the direction in which the crystal conducts best, the ε₂ of the transitions between bands is already over 1 at 0.3 eV, the lowest energy that is looked at, so no onset is given.", "At 633 nm, depending on the polarisation, the reflectance runs from 63 to 66%, a contrast of 3 points.", "The absorption of a small sphere of it in water has no strong, clear peak between 0.5 and 5 eV, but rises to 74 μm² per μm³ by 5 eV. The sphere's plasmon needs ε₁ near −3.5 and a small ε₂.", "From 6.23 eV to 6.66 eV, ε₁ is negative for one polarisation and positive for another, and that is the widest of several such stretches. But to count as hyperbolic it has to be larger in size than ε₂ in both, and no such range is 0.05 eV wide. Within that stretch it comes nearest at 6.36 eV, where ε is −0.21 + 4.6i nearly perpendicular to the bc plane and 0.11 + 4.6i at 7° from c."]}, "run_times": {"this_property": ["r²SCAN single point with independent-particle optics (9 atoms, 512 k-points, 256-point k-mesh for the optics, 136 bands, k·p interpolation between the k-points): 1.9 min on 4 vCPUs (AMD EPYC)."]}}